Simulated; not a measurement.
{"formula": "As2Te3O11", "space_group": "P-1", "property": "lattice thermal conductivity", "of": {"temperature_K": 600}, "method": {"name": "the phonons' Boltzmann equation with three-phonon, four-phonon and isotope scattering, and wave-like tunnelling between branches, on forces from r²SCAN+rVV10", "program": "The DFT code, phono3py 4.13 and FourPhonon 1.3, with our own scripts for the force constants", "known_error": "Our test against measurement left out runs that failed such a check."}, "notes": ["The crystal is taken as perfectly ordered, and any mixing of its elements on one kind of site, as in a solid solution, would usually lower the conductivity, and greatly if their masses differ widely.", "An element's sites are numbered in the order in which the structure lists them.", "Wavevectors q are in the reciprocal axes of the conventional cell.", "The values leave out spin–orbit coupling.", "The remaining notes are on the crystal's structure and ground state.", "The gap in r²SCAN+rVV10 is typically 20 to 30% too narrow, by our tests."], "caution": "Some of these results are doubtful; see the notes after them.", "structure": {"cell": {"a": 6.539, "b": 7.63, "c": 10.301, "alpha": 68.09, "beta": 82.15, "gamma": 77}, "sites": [["As", "2i", 0.1869, 0.096, 0.1122], ["As", "2i", 0.3082, 0.3871, 0.3912], ["Te", "2i", 0.1843, 0.7559, 0.5182], ["Te", "2i", 0.2721, 0.6022, 0.8474], ["Te", "2i", 0.2888, 0.0445, 0.7941], ["O", "2i", 0.0308, 0.9323, 0.1516], ["O", "2i", 0.0543, 0.3113, 0.1167], ["O", "2i", 0.153, 0.2222, 0.4419], ["O", "2i", 0.1684, 0.5978, 0.4031], ["O", "2i", 0.2059, 0.5322, 0.6834], ["O", "2i", 0.2416, 0.8473, 0.6893], ["O", "2i", 0.2996, 0.1491, 0.9454], ["O", "2i", 0.3298, 0.7923, 0.9303], ["O", "2i", 0.3756, 0.9963, 0.2284], ["O", "2i", 0.4086, 0.4332, 0.2249], ["O", "2i", 0.4952, 0.2972, 0.5115]], "relaxed_in": "r²SCAN+rVV10", "starting_structure": "a calculated one from the Materials Project"}, "values": {"conductivity_W_per_m_K": null}, "ground_state": {"method": "r²SCAN+rVV10", "program": "dft", "energy_above_hull_meV_per_atom": 0, "magnetic_order": "none"}, "notes_on_the_results": {"notes": ["The conductivity isn't settled, since much of the heat would pass by tunnelling between modes, which this method overestimates in a crystal of weakly bound layers, chains or molecules.", "The solution itself came to 1.87 W/(m K), as a mean over directions. That and the figures below may be far off, and count as no values. The force constants were fitted to the forces in 142 randomly displaced supercells, with Born charges found by perturbation theory with r²SCAN.", "By direction, the solution came to 2.69 W/(m K) along a, 1.46 along b and 1.83 along c, and its principal values are 0.67, 1.97 and 2.97. The lowest lies 27° from the normal to a and c. The lowest isn't settled, since much of it is tunnelling between modes, which this method overestimates across weakly bound layers or chains.", "The heat capacity is 2.61 MJ/(m³ K). In displacements as large as classical thermal motion's, the cubic forces are 20% of the harmonic ones. The strongest bonds set that figure, which says little of a loosely held atom. Over all the modes, most of which carry little heat, the phonons' widths are on average 5.5% of their frequencies. Four-phonon collisions make 17% of the scattering of those that carry the heat.", "Half of the heat is carried by phonons below 41 cm⁻¹, and nine tenths below 171, in a spectrum that reaches 891 and whose widest gap runs from 531 to 613. Half is carried by free paths of over 13 nm, in modes that hold 0.83% of the heat capacity. Half is carried by phonons that are faster than 2.2 km/s, and half by those that live longer than 5.7 ps. These medians follow whichever modes still carry the heat, so more scattering can raise them.", "By frequency, in steps of 50 cm⁻¹ from zero, the shares of the heat are 67, 19, 4, 2, 2, 2 and 2%, with 4% above 350. By branch, counted from the lowest at each wavevector, the first 6 carry 21, 23, 23, 5, 3 and 2%, and the other 90 together 22%.", "These are the 8 modes with the largest shares of the heat on this mesh of 175 wavevectors, each with its number of equivalent wavevectors, its frequency, speed and lifetime, and their joint share: branch 3 at q = (0, 0, 1/5), ×2, 23 cm⁻¹, 4.2 km/s, 17 ps, 3.7%; branch 2 at q = (1/7, 0, 0), ×2, 20 cm⁻¹, 3.0 km/s, 26 ps, 3.1%; branch 3 at q = (1/7, 0, 0), ×2, 39 cm⁻¹, 4.8 km/s, 8.0 ps, 2.5%; branch 3 at q = (1/7, 1/5, 0), ×2, 42 cm⁻¹, 4.3 km/s, 8.0 ps, 2.1%; branch 3 at q = (1/7, 0, 1/5), ×2, 38 cm⁻¹, 4.2 km/s, 9.0 ps, 1.9%; branch 3 at q = (0, 1/5, 0), ×2, 26 cm⁻¹, 3.3 km/s, 11 ps, 1.9%; branch 1 at q = (0, 0, 1/5), ×2, 13 cm⁻¹, 2.3 km/s, 28 ps, 1.8%; branch 2 at q = (0, 0, 1/5), ×2, 17 cm⁻¹, 2.3 km/s, 23 ps, 1.6%. The modes nearest Γ also stand for the longer waves that the mesh misses, so their shares, and those of the lowest frequencies, depend on the mesh. The four-phonon rates are sampled at random, so the lifetime and share of a mode that is scattered mostly that way can be far off.", "It would be 15% higher without four-phonon scattering, the same with one isotope of each element, and the same by relaxation times. Tunnelling between modes gives 31% of it, or 0.58 W/(m K), which is left out of the shares of the heat above. Our own correction for the longest sound waves, which phono3py's mesh samples poorly, gives 10% of the conductivity. In grains of 100 nm, whose walls scatter every phonon, it is 1.65 W/(m K), or 88% as much. That includes 0.59 W/(m K) of tunnelling, which was calculated again with the walls' scattering added to the modes' widths. Of the heat in those grains, tunnelling aside, half is carried below 44 cm⁻¹ and nine tenths below 220, and the lowest three branches carry 62%. Tunnelling isn't calculated again for the mean values without four-phonon scattering and with one isotope of each element, but is held at 0.58 W/(m K).", "By the fitted force constants, the lowest optical mode at Γ is 54 cm⁻¹, with 39% of its kinetic energy on Te (19% on Te1 and 15% on Te3), 33% on O and 28% on As (15% on As2 and 13% on As1); and the lowest mode of the waves that double the cell, at q = (0, 1/2, 1/2), is 29 cm⁻¹, with 48% of its kinetic energy on Te (20% on Te1 and 16% on Te3), 27% on O and 25% on As (13% on As2 and 12% on As1). Under 40 cm⁻¹ the fit can be off by tens of cm⁻¹, and can hide a weak instability. A mode can be low because its atoms are heavy, so these shares needn't show which atom is held most loosely.", "At 600 K its phonons are strongly damped. Heat then also shifts their frequencies, which is left out, and can change the value by a third or more.", "A separate calculation of its harmonic spectrum, by frozen waves, found no imaginary mode at its own wavevectors."]}, "run_times": {"this_property": ["Drawing of randomly displaced supercells: 7 s on 4 vCPUs (AMD EPYC).", "r²SCAN+rVV10 single point, 146 runs: from 9 s (96 atoms, 4 k-points) to 46 s (160 atoms, 6 k-points) on 16 vCPUs (AMD EPYC), summing to 51 min.", "r²SCAN DFPT permittivity and Born charges with their ground state (32 atoms, 24 k-points, further k-points of its own for the field's response): 39 s on 16 vCPUs (AMD EPYC).", "phono3py and FourPhonon, phonon Boltzmann transport with three-phonon scattering and randomly sampled four-phonon processes, after a fit of force constants to given forces (32 atoms, 175 three-phonon q-points): 28 min on 32 vCPUs (AMD EPYC).", "Together these used 29 vCPU-hours."]}}